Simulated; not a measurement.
{"series": "A radical breaks one of a surface atom's bonds (the etchant: OH; the surface: Si(100)-(2×1), with one H on each dimer atom; the site: 1; the atom's end groups at first: (OH); the atom that the radical attacks: the reacting one; the kind of bond: one to the solid; the earlier steps' gas: H₂O)", "what_changes": "the number of earlier steps on that atom, and where an atom has unlike bonds the one that breaks", "about": "These values are gathered from the members' own records, and the series may have further members that aren't given here. A pair of members is compared in the methods that have both. The methods disagree on it if two put it in opposite orders, each by more than any stated margin, and it's otherwise too close to tell if one is within that margin. Signs are counted likewise. A percentage is null where the mean size is within the margin. Agreement between methods doesn't show that they're right.", "quantities": [{"quantity": "the reaction energy, in eV", "methods_and_checks": ["Plane-wave PAW DFT on slabs in the DFT code, with no zero-point terms. A learned potential proposed the structures, r²SCAN+rVV10 converged them, and any other method is a single point on those. For five abstractions of H from silanes and germane by H or Br atoms in the gas, whose measured activation energies are 0.03 to 0.22 eV, r²SCAN+rVV10 and HSE06-D3(BJ) gave no barrier, and CCSD(T) on r²SCAN+rVV10's paths was 67% too low, so all missed our mark. The highest step of one atom's removal didn't predict the measured activation energies of eight whole etches of Si and SiO₂, and missed our mark. Three of those, all by halogens or their atoms, had a stage for which no path to a stable product was found, and the other five were off by 0.8 eV on average (about 80%). RPBE has no dispersion term, so can put a state that dispersion binds, as it does a large adsorbed molecule, far too high. The methods' agreement is therefore also counted without it."], "members": [{"member": "0, (*Si)₂(*SiH)Si(OH), bond to *Si (a back bond)", "note": "Its own record lists a doubt. It's to the lowest product found. The first search's product gives -2.38 eV in r²SCAN+rVV10.", "r²SCAN+rVV10": -2.53, "HSE06-D3(BJ)": -2.43, "rev-vdW-DF2": -2.61, "RPBE": -2.08}, {"member": "0, (*Si)₂(*SiH)Si(OH), bond to *SiH (a dimer bond)", "note": "Its own record lists a doubt. One of its states has partly filled levels, and so no true spin state. It ends as Si49–O82–Si52, with the radical bridging the two atoms whose bond has parted.", "r²SCAN+rVV10": -2.84, "HSE06-D3(BJ)": -2.7, "rev-vdW-DF2": -2.95, "RPBE": -2.23}, {"member": "1, (*Si)₂Si(OH)₂, bond to *Si (a back bond)", "note": "Its own record lists a doubt. It's to the lowest product found. The first search's product gives -2.52 eV in r²SCAN+rVV10.", "r²SCAN+rVV10": -2.94, "HSE06-D3(BJ)": -2.83, "rev-vdW-DF2": -2.98, "RPBE": -2.51}, {"member": "2, (*Si)Si(OH)₃, bond to *Si (a back bond)", "note": "Its own record lists a doubt. Earlier steps left its group in a pit, and the value includes the relief of any strain there.", "r²SCAN+rVV10": -3.08, "HSE06-D3(BJ)": -2.9, "rev-vdW-DF2": -3.15, "RPBE": -3.74}], "agreement": {"margin": 0.03, "all methods but RPBE": {"on_each_member's_sign": {"agree": 4, "disagree": 0}, "on_each_pair's_order": {"agree": 5, "disagree": 0, "too_close_to_tell": 1}}, "all methods": {"on_each_member's_sign": {"agree": 4, "disagree": 0}, "on_each_pair's_order": {"agree": 5, "disagree": 0, "too_close_to_tell": 1}}, "HSE06-D3(BJ) against r²SCAN+rVV10": {"on_each_member's_sign": {"agree": 4, "disagree": 0}, "on_each_pair's_order": {"agree": 6, "disagree": 0}, "mean_difference": 0.132, "mean_absolute_difference_as_percent_of_the_mean_size": 4.7, "mean_absolute_difference_in_changes_between_members_as_percent_of_their_mean_size": 15.4}, "rev-vdW-DF2 against r²SCAN+rVV10": {"on_each_member's_sign": {"agree": 4, "disagree": 0}, "on_each_pair's_order": {"agree": 5, "disagree": 0, "too_close_to_tell": 1}, "mean_difference": -0.075, "mean_absolute_difference_as_percent_of_the_mean_size": 2.6, "mean_absolute_difference_in_changes_between_members_as_percent_of_their_mean_size": 12.6}, "RPBE against r²SCAN+rVV10": {"on_each_member's_sign": {"agree": 4, "disagree": 0}, "on_each_pair's_order": {"agree": 6, "disagree": 0}, "mean_difference": 0.207, "mean_absolute_difference_as_percent_of_the_mean_size": 18.9, "mean_absolute_difference_in_changes_between_members_as_percent_of_their_mean_size": 218.9}}}]}